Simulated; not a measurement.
{"formula": "W(PO4)2", "space_group": "P-3m1", "property": "Bader charges", "method": {"name": "r²SCAN+rVV10, with Bader's analysis of the density", "program": "our DFT code", "known_error": "In our tests on over 100 crystals, our DFT code's and VASP's mean charges of an element differed by 0.01 e in the median, and by about 0.3 e at most, in perchlorates, where our DFT code's match a calculation with all the electrons."}, "notes": ["Sites are numbered by element in the order of the structure's list, and are given only where an element's atoms differ by 0.05 e or more.", "A Bader charge is not an oxidation state: in a salt it's usually smaller, and in an alloy it also counts how the atoms share the space.", "Our own script averages the atoms' charges, and gives any maximum of the density on a bond between two like atoms of a non-metal or metalloid to those atoms.", "The values leave out spin–orbit coupling.", "The remaining notes are on the crystal's structure and ground state.", "The gap in r²SCAN+rVV10 is typically 20 to 30% too narrow, by our tests."], "structure": {"cell": {"a": 5.133, "c": 5.666}, "sites": [["W", "1a", 0, 0, 0], ["P", "2d", "1/3", "2/3", 0.3074], ["O", "2d", "1/3", "2/3", 0.5649], ["O", "6i", 0.1738, 0.8262, 0.1908]], "relaxed_in": "r²SCAN+rVV10", "starting_structure": "a calculated one from the Alexandria database"}, "values": {"mean_charges_e": {"W": 3.32, "P": 3.9, "O": -1.39}, "charges_of_unlike_sites_e": {"O1": -1.49, "O2": -1.36}, "mean_basin_volumes_Å3": {"W": 8.4, "P": 2.7, "O": 14.4}}, "ground_state": {"method": "r²SCAN+rVV10", "program": "our DFT code", "energy_above_hull_meV_per_atom": 49, "magnetic_order": "none"}, "notes_on_the_results": {"notes": ["The remaining notes are on the crystal's structure and ground state.", "The crystal lies 49 meV per atom above another structure of this formula, one from the Materials Project in space group C2/m."]}, "run_times": {"this_property": ["Our DFT code, r²SCAN+rVV10 single point with Bader charges (11 atoms, 448 k-points): 26 s on 4 vCPUs (Intel Xeon)."]}}